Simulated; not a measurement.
{"formula": "Zr5Sn3Si", "space_group": "P6_3/mcm", "property": "surface energy and work function", "of": {"face": "(1 0 -1 1)", "terminations": ["Zr2Si, with Sn at 0.67 Å beneath it as cut", "Sn, with Zr at 0.10 Å beneath it as cut"]}, "method": {"name": "r²SCAN on a slab", "program": "dft", "known_error": "In our r²SCAN tests, work functions were 0.2 eV too low on average and up to 0.7 (37 faces of 16 crystals), and five elements' mean surface energies within 21% of measurement; compounds' are untested."}, "notes": ["The surface stress is rough: in our test on one face of a metal, it went from 0.8 to 1.9 N/m with the mesh and the thickness.", "The cut breaks 20.5 Zr–Sn (3.01 to 3.17 Å), 19.3 Zr–Zr (2.94 to 3.69 Å), 3.6 Sn–Sn (3.46 Å) and 3.6 Zr–Si (2.67 Å) bonds per nm², for the two new faces together.", "The slab's two sides differ, so its energy and stress are their means, and any pair of numbers is in the order of the terminations.", "The slab is bare and stoichiometric. A learned potential (PET-OMat) chose its cut and starting positions, from which r²SCAN relaxed it, with its middle held. A reconstruction may have been missed, and no other thickness was tried.", "The values leave out spin–orbit coupling."], "values": {"mean_surface_energy_J_per_m2": 1.74, "work_function_eV": [3.76, 3.85], "mean_tensile_surface_stress_averaged_over_directions_N_per_m": 1.4, "outer_atoms_move_out_from_slab_middle_A": [{"Zr": -0.28, "Si": 0.25}, {"Sn": -0.15}]}, "structure": {"cell": {"a": 8.677, "c": 5.875}, "sites": [["Zr", "4d", "1/3", "2/3", 0], ["Zr", "6g", 0.2575, 0, 0.25], ["Sn", "6g", 0.6051, 0, 0.25], ["Si", "2b", 0, 0, 0]], "relaxed_in": "r²SCAN", "starting_structure": "a calculated one from the Materials Project", "slab": {"atoms": 54, "thickness_A": 13.9, "surface_cell": {"a": 8.68, "b": 10.48, "gamma": 65.5}}}, "ground_state": {"method": "r²SCAN", "program": "dft", "energy_above_hull_meV_per_atom": 0, "magnetic_order": "none"}, "notes_on_the_results": {"notes": ["Another cut of this face gives 1.73 J/m²."]}, "run_times": {"this_property": ["The learned potential PET-OMat, first guess at the structure, which DFT may not use (18 atoms): 9 s on 4 vCPUs (Intel Xeon).", "The learned potential PET-OMat, screening and relaxations of candidate slabs, 4 runs: from 54 s (at most 112 atoms, 1 face) to 4.2 min (at most 112 atoms, 11 faces) on 16 vCPUs, summing to 8.2 min.", "r²SCAN relaxation in a fixed cell, 6 runs (cell with vacuum): from 32 s (36 atoms, 25 k-points, 5 steps) to 5.3 min (108 atoms, 12 k-points, 8 steps) on 16 vCPUs (AMD EPYC), summing to 13 min.", "r²SCAN single point, 11 runs: from 21 s (18 atoms, 588 k-points) to 4.4 min (108 atoms, 24 k-points, cell with vacuum) on 16 vCPUs (AMD EPYC), summing to 17 min.", "Together these used 10 vCPU-hours.", "These runs were for 6 cuts of its faces together."]}}